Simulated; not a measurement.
{"formula": "Sr2SnTe4", "space_group": "Ama2", "property": "electric field gradients and quadrupole couplings", "method": {"name": "r²SCAN+rVV10", "program": "dft", "known_error": "In our tests on 74 crystals, 83 quadrupole couplings of various elements lay typically 10% from the measured ones, and within 25% four times in five, though small ones can be far off."}, "notes": ["The gradients are for atoms at rest. Vzz is the tensor's principal value of largest size. A coupling is the size of eQVzz/h, for the isotope's tabulated quadrupole moment Q (Stone, IAEA, INDC(NDS)-0833, 2021). A site's number counts its element's sites in the structure's order.", "Spin–orbit coupling is left out, which can move the gradients at and beside Sn and Te. In our tests it moved some heavy elements' by next to nothing, and Bi's in Bi₂Se₃ by over half.", "The remaining notes are on the crystal's structure and ground state.", "Without spin–orbit coupling, a narrow gap in r²SCAN+rVV10 of a compound of Sb, Te, Hg or Tl can be too wide as well as too narrow.", "With spin–orbit coupling a gap in r²SCAN+rVV10 is usually too narrow, so it needn't be nearer the real one than the gap without."], "values": {"sites": {"Sr1": {"Vzz_1e21_V_per_m2": -3.82, "asymmetry": 0.08, "Vzz_axis": "at 29° to its shortest bond (to Te)", "isotope": "87Sr", "quadrupole_coupling_size_MHz": 28.2, "highest_NQR_line_MHz": 4.7}, "Sr2": {"Vzz_1e21_V_per_m2": -4.35, "asymmetry": 0.17, "Vzz_axis": "at 15° to its shortest bond (to Te)", "isotope": "87Sr", "quadrupole_coupling_size_MHz": 32.1, "highest_NQR_line_MHz": 5.33}, "Sn": {"Vzz_1e21_V_per_m2": 3.08, "asymmetry": 0.09}, "Te1": {"Vzz_1e21_V_per_m2": 48.2, "asymmetry": 0.13}, "Te2": {"Vzz_1e21_V_per_m2": 48.1, "asymmetry": 0.21}, "Te3": {"Vzz_1e21_V_per_m2": 51.7, "asymmetry": 0.21}}}, "structure": {"cell": {"a": 11.284, "b": 11.349, "c": 8.068}, "sites": [["Sr", "4a", 0, 0, 0], ["Sr", "4b", 0.25, 0.2034, 0.4517], ["Sn", "4b", 0.25, 0.2764, 0.9721], ["Te", "4b", 0.25, 0.0628, 0.8021], ["Te", "4b", 0.25, 0.4452, 0.7276], ["Te", "8c", 0.0482, 0.2786, 0.1645]], "relaxed_in": "r²SCAN+rVV10", "starting_structure": "a guess, made by putting other elements into another crystal's structure, and relaxing or resizing it with learned potentials"}, "ground_state": {"method": "r²SCAN+rVV10", "program": "dft", "energy_above_hull_meV_per_atom": 48, "magnetic_order": "none"}, "run_times": {"this_property": ["r²SCAN+rVV10 single point with electric field gradients (14 atoms, 96 k-points): 23 s on 16 vCPUs (AMD EPYC)."]}}